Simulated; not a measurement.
{"material": "amorphous La₀.₆Al₀.₄O₁.₅ on 4H-SiC", "family": "amorphous insulators on GaN and silicon carbide", "design": {"channel": "4H-SiC", "host": "La", "guest": "Al", "share": 0.4, "nitrogen": 0}, "what": "one periodic stack of amorphous La₀.₆Al₀.₄O₁.₅ and 4H-SiC(0001), with two interfaces", "formula": "Al15La23C120H24O69Si120", "method": "Quenched from the melt with the learned potential PET-MAD, and partly relaxed in r²SCAN with the channel's inner planes held. The barriers use this stack's line-up, HSE06 edges for the channel, and dielectric-dependent PBE0 edges for the vibrating glass. The channel is two mirrored halves, whose backs are capped with hydrogen and face each other across a gap.", "check_against_measurements": {"summary": "Barriers for holes were compared with 18 photoemission values from three groups, mostly of simple oxides on GaN. A change of insulator within one group's values was 0.63 eV off, against 1.03 eV for predicting no change, but among the metal oxides alone it was hardly better than predicting no change. Barriers for electrons failed the same check (1.6 eV off, no better than no change), and oxynitrides, the interface's own dipole and the other properties are unchecked.", "properties": {"barrier for holes": {"bar": "missed, with an error in a change of 0.63 eV, where 0.5 was allowed and predicting no change gives 1.03", "least_change_taken_as_resolved": "0.65 eV"}}, "failed": {"barrier for electrons": "an error in a change of 1.63 eV, against a bar of 0.50 and 1.60 for predicting no change"}}, "known_limit": "Against 12 measured cases on GaN and SiC, ten of this method's conduction edges were within about 0.8 eV, as often high as low. MgO's was about 3 eV too low, and that of an oxide of Al and Ti 1.5 eV too high. So a change in the barrier for electrons between insulators was no better than predicting none.", "caveats": ["By our own rule, a cell is partly crystallised if its cations' strongest Bragg peak is over half a perfect crystal's. Glassy ones have 0.15 to 0.4 of it, and some lie between.", "The hybrid's gaps of these glasses can miss those of real films by about 2 eV either way. Silica's is 9.9 eV against a measured 8.9 (Afanas'ev and Stesmans, 2000), and MgO's barriers on GaN are 2.3 eV for holes and 0.1 for electrons, against a measured 1.2 and 2.8 (Supardan and colleagues, 2019)."], "quench_ps": 13.8, "partly_crystallised": false, "strongest_bragg_peak_of_the_cations": 0.257, "barriers_ev": {"electrons": 0.446, "holes": 2.385}, "r2scan_gap_at_one_k_point_ev": 2.944, "largest_force_left_ev_angstrom": 0.086, "structure_from_learned_potential": {"lattice_angstrom": [[9.228, 5.328, 0.0], [-9.228, 5.328, 0.0], [0.0, 0.0, 45.11]], "sites_fractional": [["Si", 0.0013, 0.5046, 0.6075], ["Si", 0.1672, 0.8344, 0.6087], ["Si", 0.0019, 0.9979, 0.6071], ["Si", 0.1611, 0.338, 0.6071], ["Si", 0.3378, 0.6699, 0.6097], ["Si", 0.3381, 0.1673, 0.608], ["Si", 0.4931, 0.4946, 0.6079], ["Si", 0.6717, 0.8418, 0.6079], ["Si", 0.5093, 0.0037, 0.6078], ["Si", 0.6692, 0.3407, 0.6072], ["Si", 0.8327, 0.6684, 0.607], ["Si", 0.8355, 0.1766, 0.6046], ["C", 0.1702, 0.6698, 0.5949], ["C", 0.3366, 0.9995, 0.595], ["C", 0.1685, 0.1697, 0.5952], ["C", 0.331, 0.5015, 0.594], ["C", 0.5033, 0.8354, 0.5941], ["C", 0.5002, 0.3338, 0.5932], ["C", 0.6645, 0.6685, 0.5952], ["C", 0.8376, 0.0057, 0.5938], ["C", 0.6671, 0.1722, 0.5926], ["C", 0.8357, 0.5048, 0.5933], ["C", 0.0009, 0.8329, 0.5931], ["C", 0.0003, 0.34, 0.592], ["Si", 0.1675, 0.6673, 0.5523], ["Si", 0.3339, 0.9996, 0.5523], ["Si", 0.1673, 0.1674, 0.5522], ["Si", 0.3328, 0.5004, 0.552], ["Si", 0.5002, 0.8333, 0.552], ["Si", 0.4998, 0.3331, 0.5516], ["Si", 0.6659, 0.6669, 0.5522], ["Si", 0.8339, 0.0006, 0.5515], ["Si", 0.6661, 0.1676, 0.5512], ["Si", 0.8339, 0.5008, 0.5515], ["Si", 0.0003, 0.8328, 0.5515], ["Si", 0.0003, 0.3349, 0.5508], ["C", 0.1667, 0.5, 0.5378], ["C", 0.3333, 0.8333, 0.5378], ["C", 0.1667, 1.0, 0.5378], ["C", 0.3333, 0.3333, 0.5378], ["C", 0.5, 0.6667, 0.5378], ["C", 0.5, 0.1667, 0.5378], ["C", 0.6667, 0.5, 0.5378], ["C", 0.8333, 0.8333, 0.5378], ["C", 0.6667, 1.0, 0.5378], ["C", 0.8333, 0.3333, 0.5378], ["C", 0.0, 0.6667, 0.5378], ["C", 0.0, 0.1667, 0.5378], ["Si", 0.1667, 0.5, 0.4959], ["Si", 0.3333, 0.8333, 0.4959], ["Si", 0.1667, 1.0, 0.4959], ["Si", 0.3333, 0.3333, 0.4959], ["Si", 0.5, 0.6667, 0.4959], ["Si", 0.5, 0.1667, 0.4959], ["Si", 0.6667, 0.5, 0.4959], ["Si", 0.8333, 0.8333, 0.4959], ["Si", 0.6667, 1.0, 0.4959], ["Si", 0.8333, 0.3333, 0.4959], ["Si", 0.0, 0.6667, 0.4959], ["Si", 0.0, 0.1667, 0.4959], ["C", 0.1667, 0.6667, 0.4819], ["C", 0.3333, 0.0, 0.4819], ["C", 0.1667, 0.1667, 0.4819], ["C", 0.3333, 0.5, 0.4819], ["C", 0.5, 0.8333, 0.4819], ["C", 0.5, 0.3333, 0.4819], ["C", 0.6667, 0.6667, 0.4819], ["C", 0.8333, 0.0, 0.4819], ["C", 0.6667, 0.1667, 0.4819], ["C", 0.8333, 0.5, 0.4819], ["C", 0.0, 0.8333, 0.4819], ["C", 0.0, 0.3333, 0.4819], ["Si", 0.1667, 0.6667, 0.44], ["Si", 0.3333, 0.0, 0.44], ["Si", 0.1667, 0.1667, 0.44], ["Si", 0.3333, 0.5, 0.44], ["Si", 0.5, 0.8333, 0.44], ["Si", 0.5, 0.3333, 0.44], ["Si", 0.6667, 0.6667, 0.44], ["Si", 0.8333, 0.0, 0.44], ["Si", 0.6667, 0.1667, 0.44], ["Si", 0.8333, 0.5, 0.44], ["Si", 0.0, 0.8333, 0.44], ["Si", 0.0, 0.3333, 0.44], ["C", 1.0, 0.5, 0.4262], ["C", 0.1667, 0.8333, 0.4262], ["C", 0.0, 0.0, 0.4262], ["C", 0.1667, 0.3333, 0.4262], ["C", 0.3333, 0.6667, 0.4262], ["C", 0.3333, 0.1667, 0.4262], ["C", 0.5, 0.5, 0.4262], ["C", 0.6667, 0.8333, 0.4262], ["C", 0.5, 1.0, 0.4262], ["C", 0.6667, 0.3333, 0.4262], ["C", 0.8333, 0.6667, 0.4262], ["C", 0.8333, 0.1667, 0.4262], ["Si", 1.0, 0.5, 0.3842], ["Si", 0.1667, 0.8333, 0.3842], ["Si", 0.0, 0.0, 0.3842], ["Si", 0.1667, 0.3333, 0.3842], ["Si", 0.3333, 0.6667, 0.3842], ["Si", 0.3333, 0.1667, 0.3842], ["Si", 0.5, 0.5, 0.3842], ["Si", 0.6667, 0.8333, 0.3842], ["Si", 0.5, 1.0, 0.3842], ["Si", 0.6667, 0.3333, 0.3842], ["Si", 0.8333, 0.6667, 0.3842], ["Si", 0.8333, 0.1667, 0.3842], ["C", 0.1667, 0.6667, 0.3703], ["C", 0.3333, 0.0, 0.3703], ["C", 0.1667, 0.1667, 0.3703], ["C", 0.3333, 0.5, 0.3703], ["C", 0.5, 0.8333, 0.3703], ["C", 0.5, 0.3333, 0.3703], ["C", 0.6667, 0.6667, 0.3703], ["C", 0.8333, 0.0, 0.3703], ["C", 0.6667, 0.1667, 0.3703], ["C", 0.8333, 0.5, 0.3703], ["C", 0.0, 0.8333, 0.3703], ["C", 0.0, 0.3333, 0.3703], ["H", 0.1667, 0.6667, 0.3465], ["H", 0.3333, 0.0, 0.3465], ["H", 0.1667, 0.1667, 0.3465], ["H", 0.3333, 0.5, 0.3465], ["H", 0.5, 0.8333, 0.3465], ["H", 0.5, 0.3333, 0.3465], ["H", 0.6667, 0.6667, 0.3465], ["H", 0.8333, 0.0, 0.3465], ["H", 0.6667, 0.1667, 0.3465], ["H", 0.8333, 0.5, 0.3465], ["H", 0.0, 0.8333, 0.3465], ["H", 0.0, 0.3333, 0.3465], ["Si", 0.995, 0.4943, 0.0005], ["Si", 0.168, 0.8364, 0.0019], ["Si", 0.9992, 0.9989, 0.0015], ["Si", 0.1614, 0.3282, 0.9992], ["Si", 0.3311, 0.6704, 0.9977], ["Si", 0.3343, 0.1691, 0.0003], ["Si", 0.5065, 0.5035, 0.999], ["Si", 0.6644, 0.8334, 0.9993], ["Si", 0.5006, 0.0041, 0.9988], ["Si", 0.6653, 0.3332, 0.0011], ["Si", 0.8394, 0.6675, 0.9996], ["Si", 0.8326, 0.1645, 0.0006], ["C", 0.1632, 0.6648, 0.0128], ["C", 0.3349, 0.0029, 0.0143], ["C", 0.1668, 0.1665, 0.0143], ["C", 0.3333, 0.5009, 0.0113], ["C", 0.4975, 0.8343, 0.013], ["C", 0.4997, 0.3344, 0.0137], ["C", 0.6707, 0.6691, 0.0133], ["C", 0.8324, 0.999, 0.0137], ["C", 0.6672, 0.1671, 0.0142], ["C", 0.8325, 0.499, 0.0144], ["C", 0.0011, 0.8342, 0.015], ["C", 0.9989, 0.3315, 0.0144], ["Si", 0.1662, 0.6661, 0.0556], ["Si", 0.3339, 0.0008, 0.056], ["Si", 0.1669, 0.1668, 0.056], ["Si", 0.3335, 0.5006, 0.0547], ["Si", 0.4993, 0.8332, 0.0552], ["Si", 0.4998, 0.3335, 0.0559], ["Si", 0.6673, 0.6671, 0.0554], ["Si", 0.8329, 0.9997, 0.0559], ["Si", 0.6667, 0.1665, 0.0559], ["Si", 0.8332, 0.4998, 0.0561], ["Si", 0.9999, 0.8334, 0.0564], ["Si", 0.9998, 0.333, 0.0561], ["C", 0.1667, 0.5, 0.0697], ["C", 0.3333, 0.8333, 0.0697], ["C", 0.1667, 1.0, 0.0697], ["C", 0.3333, 0.3333, 0.0697], ["C", 0.5, 0.6667, 0.0697], ["C", 0.5, 0.1667, 0.0697], ["C", 0.6667, 0.5, 0.0697], ["C", 0.8333, 0.8333, 0.0697], ["C", 0.6667, 1.0, 0.0697], ["C", 0.8333, 0.3333, 0.0697], ["C", 0.0, 0.6667, 0.0697], ["C", 0.0, 0.1667, 0.0697], ["Si", 0.1667, 0.5, 0.1116], ["Si", 0.3333, 0.8333, 0.1116], ["Si", 0.1667, 1.0, 0.1116], ["Si", 0.3333, 0.3333, 0.1116], ["Si", 0.5, 0.6667, 0.1116], ["Si", 0.5, 0.1667, 0.1116], ["Si", 0.6667, 0.5, 0.1116], ["Si", 0.8333, 0.8333, 0.1116], ["Si", 0.6667, 1.0, 0.1116], ["Si", 0.8333, 0.3333, 0.1116], ["Si", 0.0, 0.6667, 0.1116], ["Si", 0.0, 0.1667, 0.1116], ["C", 0.1667, 0.6667, 0.1256], ["C", 0.3333, 0.0, 0.1256], ["C", 0.1667, 0.1667, 0.1256], ["C", 0.3333, 0.5, 0.1256], ["C", 0.5, 0.8333, 0.1256], ["C", 0.5, 0.3333, 0.1256], ["C", 0.6667, 0.6667, 0.1256], ["C", 0.8333, 0.0, 0.1256], ["C", 0.6667, 0.1667, 0.1256], ["C", 0.8333, 0.5, 0.1256], ["C", 0.0, 0.8333, 0.1256], ["C", 0.0, 0.3333, 0.1256], ["Si", 0.1667, 0.6667, 0.1675], ["Si", 0.3333, 0.0, 0.1675], ["Si", 0.1667, 0.1667, 0.1675], ["Si", 0.3333, 0.5, 0.1675], ["Si", 0.5, 0.8333, 0.1675], ["Si", 0.5, 0.3333, 0.1675], ["Si", 0.6667, 0.6667, 0.1675], ["Si", 0.8333, 0.0, 0.1675], ["Si", 0.6667, 0.1667, 0.1675], ["Si", 0.8333, 0.5, 0.1675], ["Si", 0.0, 0.8333, 0.1675], ["Si", 0.0, 0.3333, 0.1675], ["C", 1.0, 0.5, 0.1813], ["C", 0.1667, 0.8333, 0.1813], ["C", 0.0, 0.0, 0.1813], ["C", 0.1667, 0.3333, 0.1813], ["C", 0.3333, 0.6667, 0.1813], ["C", 0.3333, 0.1667, 0.1813], ["C", 0.5, 0.5, 0.1813], ["C", 0.6667, 0.8333, 0.1813], ["C", 0.5, 1.0, 0.1813], ["C", 0.6667, 0.3333, 0.1813], ["C", 0.8333, 0.6667, 0.1813], ["C", 0.8333, 0.1667, 0.1813], ["Si", 1.0, 0.5, 0.2233], ["Si", 0.1667, 0.8333, 0.2233], ["Si", 0.0, 0.0, 0.2233], ["Si", 0.1667, 0.3333, 0.2233], ["Si", 0.3333, 0.6667, 0.2233], ["Si", 0.3333, 0.1667, 0.2233], ["Si", 0.5, 0.5, 0.2233], ["Si", 0.6667, 0.8333, 0.2233], ["Si", 0.5, 1.0, 0.2233], ["Si", 0.6667, 0.3333, 0.2233], ["Si", 0.8333, 0.6667, 0.2233], ["Si", 0.8333, 0.1667, 0.2233], ["C", 0.1667, 0.6667, 0.2372], ["C", 0.3333, 0.0, 0.2372], ["C", 0.1667, 0.1667, 0.2372], ["C", 0.3333, 0.5, 0.2372], ["C", 0.5, 0.8333, 0.2372], ["C", 0.5, 0.3333, 0.2372], ["C", 0.6667, 0.6667, 0.2372], ["C", 0.8333, 0.0, 0.2372], ["C", 0.6667, 0.1667, 0.2372], ["C", 0.8333, 0.5, 0.2372], ["C", 0.0, 0.8333, 0.2372], ["C", 0.0, 0.3333, 0.2372], ["H", 0.1667, 0.6667, 0.261], ["H", 0.3333, 0.0, 0.261], ["H", 0.1667, 0.1667, 0.261], ["H", 0.3333, 0.5, 0.261], ["H", 0.5, 0.8333, 0.261], ["H", 0.5, 0.3333, 0.261], ["H", 0.6667, 0.6667, 0.261], ["H", 0.8333, 0.0, 0.261], ["H", 0.6667, 0.1667, 0.261], ["H", 0.8333, 0.5, 0.261], ["H", 0.0, 0.8333, 0.261], ["H", 0.0, 0.3333, 0.261], ["O", 0.3078, 0.6239, 0.7724], ["Al", 0.7284, 0.0362, 0.6636], ["O", 0.9877, 0.7213, 0.881], ["La", 0.7013, 0.5213, 0.8562], ["O", 0.3429, 0.1599, 0.6444], ["O", 0.3794, 0.1603, 0.7948], ["O", 0.4988, 0.437, 0.8232], ["Al", 0.8119, 0.5013, 0.6688], ["O", 0.0277, 0.9377, 0.6996], ["La", 0.5105, 0.8809, 0.9242], ["O", 0.7396, 0.8151, 0.7154], ["O", 0.8749, 0.4552, 0.7658], ["O", 0.5076, 0.6788, 0.9101], ["O", 0.6331, 0.4841, 0.904], ["La", 0.8404, 0.2741, 0.7308], ["O", 0.7604, 0.9457, 0.9038], ["O", 0.8282, 0.3539, 0.6866], ["O", 0.2404, 0.461, 0.8417], ["La", 0.957, 0.8521, 0.8168], ["La", 0.28, 0.4447, 0.74], ["O", 0.5241, 0.5058, 0.9629], ["O", 0.2882, 0.8222, 0.8999], ["O", 0.1269, 0.7372, 0.7419], ["Al", 0.977, 0.3391, 0.6659], ["O", 0.362, 0.2792, 0.7095], ["O", 0.1819, 0.2533, 0.776], ["Al", 0.8153, 0.315, 0.9495], ["O", 0.128, 0.3348, 0.6432], ["O", 0.5305, 0.4819, 0.7522], ["La", 0.0943, 0.6708, 0.9281], ["O", 0.8361, 0.6697, 0.6444], ["O", 0.7626, 0.2779, 0.9129], ["O", 0.6325, 0.8653, 0.7856], ["O", 0.1427, 0.3086, 0.9633], ["O", 0.6776, 0.3617, 0.6431], ["O", 0.7055, 0.741, 0.8477], ["La", 0.1713, 0.6652, 0.8563], ["La", 0.2674, 0.2492, 0.8267], ["Al", 0.8908, 0.9849, 0.7098], ["O", 0.5849, 0.2547, 0.735], ["O", 0.5015, 0.0172, 0.9631], ["La", 0.7912, 0.2439, 0.8612], ["O", 0.3187, 0.6772, 0.9612], ["Al", 0.7754, 0.9105, 0.8663], ["O", 0.1025, 0.6941, 0.8034], ["O", 0.963, 0.6651, 0.6885], ["O", 0.8342, 0.1713, 0.9637], ["Al", 0.2228, 0.7294, 0.7733], ["La", 0.4803, 0.6573, 0.8151], ["O", 0.9201, 0.1001, 0.7407], ["La", 0.5648, 0.6566, 0.6762], ["La", 0.8935, 0.6983, 0.7353], ["O", 0.6618, 0.8361, 0.9634], ["Al", 0.1648, 0.383, 0.876], ["O", 0.9611, 0.9625, 0.8645], ["O", 0.671, 0.3304, 0.9645], ["O", 0.3575, 0.9441, 0.7069], ["O", 0.6832, 0.1554, 0.8004], ["La", 0.333, 0.4844, 0.9334], ["O", 0.6886, 0.8678, 0.645], ["O", 0.0063, 0.9748, 0.6431], ["Al", 0.9282, 0.5439, 0.8], ["O", 0.386, 0.787, 0.8348], ["La", 0.6083, 0.3521, 0.7853], ["O", 0.5604, 0.2328, 0.8645], ["La", 0.2125, 0.6975, 0.6859], ["O", 0.9182, 0.0616, 0.8042], ["O", 0.9888, 0.236, 0.8756], ["O", 0.8623, 0.6708, 0.964], ["O", 0.5465, 0.0145, 0.6437], ["O", 0.0328, 0.938, 0.7674], ["Al", 0.7363, 0.0238, 0.8059], ["O", 0.8905, 0.4628, 0.8352], ["O", 0.6548, 0.0434, 0.699], ["O", 0.9095, 0.1098, 0.6824], ["O", 0.198, 0.9662, 0.846], ["O", 0.173, 0.8538, 0.9652], ["La", 0.4386, 0.0168, 0.8261], ["O", 0.3705, 0.9093, 0.7738], ["La", 0.1771, 0.1883, 0.6728], ["La", 0.5348, 0.8735, 0.7386], ["O", 0.3252, 0.1619, 0.9631], ["O", 0.0918, 0.4031, 0.7004], ["O", 0.1518, 0.8284, 0.6456], ["O", 0.1348, 0.9963, 0.9135], ["O", 0.7012, 0.998, 0.845], ["La", 0.5199, 0.1555, 0.6792], ["O", 0.0109, 0.9981, 0.9648], ["O", 0.1492, 0.5102, 0.8989], ["O", 0.9747, 0.4708, 0.9636], ["O", 0.3488, 0.6761, 0.6459], ["O", 0.9935, 0.4971, 0.6444], ["La", 0.2771, 0.0269, 0.7457], ["O", 0.8092, 0.6167, 0.8004], ["O", 0.6753, 0.5002, 0.6962], ["O", 0.2577, 0.3099, 0.8948], ["Al", 0.0878, 0.9155, 0.8786], ["La", 0.5207, 0.2596, 0.9178], ["Al", 0.997, 0.822, 0.6644], ["O", 0.4032, 0.6646, 0.7108], ["Al", 0.5432, 0.3873, 0.7218], ["O", 0.8344, 0.1942, 0.6408], ["La", 0.984, 0.1337, 0.9219], ["Al", 0.1695, 0.0041, 0.9507], ["O", 0.4743, 0.4772, 0.6435], ["La", 0.7224, 0.7072, 0.9296], ["Al", 0.0155, 0.096, 0.7713]]}, "structure_after_r2scan": {"lattice_angstrom": [[9.228, 5.328, 0.0], [-9.228, 5.328, 0.0], [0.0, 0.0, 45.11]], "sites_fractional": [["Si", 0.0, 0.5024, 0.6074], ["Si", 0.1655, 0.8321, 0.6087], ["Si", 0.9999, 0.9949, 0.6072], ["Si", 0.1602, 0.3358, 0.6069], ["Si", 0.3361, 0.6681, 0.6095], ["Si", 0.3365, 0.1656, 0.6082], ["Si", 0.4919, 0.4926, 0.6078], ["Si", 0.6695, 0.8392, 0.6078], ["Si", 0.5076, 0.0019, 0.6077], ["Si", 0.668, 0.3385, 0.6072], ["Si", 0.8309, 0.6661, 0.6071], ["Si", 0.8341, 0.1736, 0.6049], ["C", 0.1686, 0.668, 0.5948], ["C", 0.335, 0.9978, 0.595], ["C", 0.1669, 0.1675, 0.5952], ["C", 0.3299, 0.4997, 0.5939], ["C", 0.5017, 0.8337, 0.5938], ["C", 0.4992, 0.3319, 0.5932], ["C", 0.6634, 0.6667, 0.5951], ["C", 0.8362, 0.0035, 0.5938], ["C", 0.6665, 0.1705, 0.5926], ["C", 0.8345, 0.5029, 0.5933], ["C", 0.9993, 0.8306, 0.593], ["C", 0.9988, 0.3375, 0.592], ["Si", 0.1672, 0.6669, 0.5523], ["Si", 0.3338, 0.9993, 0.5524], ["Si", 0.167, 0.1671, 0.5523], ["Si", 0.3325, 0.5001, 0.552], ["Si", 0.5, 0.833, 0.552], ["Si", 0.4996, 0.3327, 0.5517], ["Si", 0.6657, 0.6666, 0.5523], ["Si", 0.8337, 0.0003, 0.5517], ["Si", 0.6661, 0.1674, 0.5513], ["Si", 0.8338, 0.5006, 0.5516], ["Si", 0.9999, 0.8324, 0.5515], ["Si", 1.0, 0.3346, 0.5509], ["C", 0.1667, 0.5, 0.5378], ["C", 0.3333, 0.8333, 0.5378], ["C", 0.1667, 1.0, 0.5378], ["C", 0.3333, 0.3333, 0.5378], ["C", 0.5, 0.6667, 0.5378], ["C", 0.5, 0.1667, 0.5378], ["C", 0.6667, 0.5, 0.5378], ["C", 0.8333, 0.8333, 0.5378], ["C", 0.6667, 1.0, 0.5378], ["C", 0.8333, 0.3333, 0.5378], ["C", 0.0, 0.6667, 0.5378], ["C", 0.0, 0.1667, 0.5378], ["Si", 0.1667, 0.5, 0.4959], ["Si", 0.3333, 0.8333, 0.4959], ["Si", 0.1667, 1.0, 0.4959], ["Si", 0.3333, 0.3333, 0.4959], ["Si", 0.5, 0.6667, 0.4959], ["Si", 0.5, 0.1667, 0.4959], ["Si", 0.6667, 0.5, 0.4959], ["Si", 0.8333, 0.8333, 0.4959], ["Si", 0.6667, 1.0, 0.4959], ["Si", 0.8333, 0.3333, 0.4959], ["Si", 0.0, 0.6667, 0.4959], ["Si", 0.0, 0.1667, 0.4959], ["C", 0.1667, 0.6667, 0.4819], ["C", 0.3333, 0.0, 0.4819], ["C", 0.1667, 0.1667, 0.4819], ["C", 0.3333, 0.5, 0.4819], ["C", 0.5, 0.8333, 0.4819], ["C", 0.5, 0.3333, 0.4819], ["C", 0.6667, 0.6667, 0.4819], ["C", 0.8333, 0.0, 0.4819], ["C", 0.6667, 0.1667, 0.4819], ["C", 0.8333, 0.5, 0.4819], ["C", 0.0, 0.8333, 0.4819], ["C", 0.0, 0.3333, 0.4819], ["Si", 0.1667, 0.6667, 0.44], ["Si", 0.3333, 0.0, 0.44], ["Si", 0.1667, 0.1667, 0.44], ["Si", 0.3333, 0.5, 0.44], ["Si", 0.5, 0.8333, 0.44], ["Si", 0.5, 0.3333, 0.44], ["Si", 0.6667, 0.6667, 0.44], ["Si", 0.8333, 0.0, 0.44], ["Si", 0.6667, 0.1667, 0.44], ["Si", 0.8333, 0.5, 0.44], ["Si", 0.0, 0.8333, 0.44], ["Si", 0.0, 0.3333, 0.44], ["C", 1.0, 0.5, 0.4262], ["C", 0.1667, 0.8333, 0.4262], ["C", 0.0, 0.0, 0.4262], ["C", 0.1667, 0.3333, 0.4262], ["C", 0.3333, 0.6667, 0.4262], ["C", 0.3333, 0.1667, 0.4262], ["C", 0.5, 0.5, 0.4262], ["C", 0.6667, 0.8333, 0.4262], ["C", 0.5, 1.0, 0.4262], ["C", 0.6667, 0.3333, 0.4262], ["C", 0.8333, 0.6667, 0.4262], ["C", 0.8333, 0.1667, 0.4262], ["Si", 1.0, 0.5, 0.3842], ["Si", 0.1667, 0.8333, 0.3842], ["Si", 0.0, 0.0, 0.3842], ["Si", 0.1667, 0.3333, 0.3842], ["Si", 0.3333, 0.6667, 0.3842], ["Si", 0.3333, 0.1667, 0.3842], ["Si", 0.5, 0.5, 0.3842], ["Si", 0.6667, 0.8333, 0.3842], ["Si", 0.5, 1.0, 0.3842], ["Si", 0.6667, 0.3333, 0.3842], ["Si", 0.8333, 0.6667, 0.3842], ["Si", 0.8333, 0.1667, 0.3842], ["C", 0.1667, 0.6667, 0.3703], ["C", 0.3333, 0.0, 0.3703], ["C", 0.1667, 0.1667, 0.3703], ["C", 0.3333, 0.5, 0.3703], ["C", 0.5, 0.8333, 0.3703], ["C", 0.5, 0.3333, 0.3703], ["C", 0.6667, 0.6667, 0.3703], ["C", 0.8333, 0.0, 0.3703], ["C", 0.6667, 0.1667, 0.3703], ["C", 0.8333, 0.5, 0.3703], ["C", 0.0, 0.8333, 0.3703], ["C", 0.0, 0.3333, 0.3703], ["H", 0.1667, 0.6667, 0.3465], ["H", 0.3333, 0.0, 0.3465], ["H", 0.1667, 0.1667, 0.3465], ["H", 0.3333, 0.5, 0.3465], ["H", 0.5, 0.8333, 0.3465], ["H", 0.5, 0.3333, 0.3465], ["H", 0.6667, 0.6667, 0.3465], ["H", 0.8333, 0.0, 0.3465], ["H", 0.6667, 0.1667, 0.3465], ["H", 0.8333, 0.5, 0.3465], ["H", 0.0, 0.8333, 0.3465], ["H", 0.0, 0.3333, 0.3465], ["Si", 0.993, 0.4908, 0.0005], ["Si", 0.168, 0.8353, 0.0021], ["Si", 0.9989, 0.9974, 0.0015], ["Si", 0.1624, 0.3277, 0.999], ["Si", 0.3314, 0.6667, 0.9974], ["Si", 0.3339, 0.1673, 0.0006], ["Si", 0.5056, 0.5018, 0.9994], ["Si", 0.6646, 0.8307, 0.9991], ["Si", 0.5001, 0.002, 0.9984], ["Si", 0.6644, 0.3312, 0.001], ["Si", 0.8396, 0.6655, 0.0001], ["Si", 0.8327, 0.1625, 0.0007], ["C", 0.163, 0.6629, 0.0123], ["C", 0.3353, 0.0015, 0.0144], ["C", 0.1664, 0.1653, 0.0142], ["C", 0.333, 0.4991, 0.0117], ["C", 0.4977, 0.8324, 0.0125], ["C", 0.4993, 0.3327, 0.0138], ["C", 0.6706, 0.6673, 0.0135], ["C", 0.832, 0.997, 0.0137], ["C", 0.6668, 0.1652, 0.014], ["C", 0.8316, 0.4966, 0.0146], ["C", 0.0012, 0.8331, 0.0151], ["C", 0.9992, 0.3297, 0.0144], ["Si", 0.1659, 0.6655, 0.0553], ["Si", 0.3342, 0.0006, 0.056], ["Si", 0.1667, 0.1666, 0.0559], ["Si", 0.3334, 0.5002, 0.0547], ["Si", 0.4993, 0.833, 0.0549], ["Si", 0.4997, 0.3332, 0.0558], ["Si", 0.6674, 0.6669, 0.0554], ["Si", 0.8329, 0.9993, 0.0558], ["Si", 0.6665, 0.1661, 0.0557], ["Si", 0.8329, 0.4993, 0.0561], ["Si", 0.9999, 0.8333, 0.0564], ["Si", 0.9999, 0.3327, 0.0559], ["C", 0.1667, 0.5, 0.0697], ["C", 0.3333, 0.8333, 0.0697], ["C", 0.1667, 1.0, 0.0697], ["C", 0.3333, 0.3333, 0.0697], ["C", 0.5, 0.6667, 0.0697], ["C", 0.5, 0.1667, 0.0697], ["C", 0.6667, 0.5, 0.0697], ["C", 0.8333, 0.8333, 0.0697], ["C", 0.6667, 1.0, 0.0697], ["C", 0.8333, 0.3333, 0.0697], ["C", 0.0, 0.6667, 0.0697], ["C", 0.0, 0.1667, 0.0697], ["Si", 0.1667, 0.5, 0.1116], ["Si", 0.3333, 0.8333, 0.1116], ["Si", 0.1667, 1.0, 0.1116], ["Si", 0.3333, 0.3333, 0.1116], ["Si", 0.5, 0.6667, 0.1116], ["Si", 0.5, 0.1667, 0.1116], ["Si", 0.6667, 0.5, 0.1116], ["Si", 0.8333, 0.8333, 0.1116], ["Si", 0.6667, 1.0, 0.1116], ["Si", 0.8333, 0.3333, 0.1116], ["Si", 0.0, 0.6667, 0.1116], ["Si", 0.0, 0.1667, 0.1116], ["C", 0.1667, 0.6667, 0.1256], ["C", 0.3333, 0.0, 0.1256], ["C", 0.1667, 0.1667, 0.1256], ["C", 0.3333, 0.5, 0.1256], ["C", 0.5, 0.8333, 0.1256], ["C", 0.5, 0.3333, 0.1256], ["C", 0.6667, 0.6667, 0.1256], ["C", 0.8333, 0.0, 0.1256], ["C", 0.6667, 0.1667, 0.1256], ["C", 0.8333, 0.5, 0.1256], ["C", 0.0, 0.8333, 0.1256], ["C", 0.0, 0.3333, 0.1256], ["Si", 0.1667, 0.6667, 0.1675], ["Si", 0.3333, 0.0, 0.1675], ["Si", 0.1667, 0.1667, 0.1675], ["Si", 0.3333, 0.5, 0.1675], ["Si", 0.5, 0.8333, 0.1675], ["Si", 0.5, 0.3333, 0.1675], ["Si", 0.6667, 0.6667, 0.1675], ["Si", 0.8333, 0.0, 0.1675], ["Si", 0.6667, 0.1667, 0.1675], ["Si", 0.8333, 0.5, 0.1675], ["Si", 0.0, 0.8333, 0.1675], ["Si", 0.0, 0.3333, 0.1675], ["C", 1.0, 0.5, 0.1813], ["C", 0.1667, 0.8333, 0.1813], ["C", 0.0, 0.0, 0.1813], ["C", 0.1667, 0.3333, 0.1813], ["C", 0.3333, 0.6667, 0.1813], ["C", 0.3333, 0.1667, 0.1813], ["C", 0.5, 0.5, 0.1813], ["C", 0.6667, 0.8333, 0.1813], ["C", 0.5, 1.0, 0.1813], ["C", 0.6667, 0.3333, 0.1813], ["C", 0.8333, 0.6667, 0.1813], ["C", 0.8333, 0.1667, 0.1813], ["Si", 1.0, 0.5, 0.2233], ["Si", 0.1667, 0.8333, 0.2233], ["Si", 0.0, 0.0, 0.2233], ["Si", 0.1667, 0.3333, 0.2233], ["Si", 0.3333, 0.6667, 0.2233], ["Si", 0.3333, 0.1667, 0.2233], ["Si", 0.5, 0.5, 0.2233], ["Si", 0.6667, 0.8333, 0.2233], ["Si", 0.5, 1.0, 0.2233], ["Si", 0.6667, 0.3333, 0.2233], ["Si", 0.8333, 0.6667, 0.2233], ["Si", 0.8333, 0.1667, 0.2233], ["C", 0.1667, 0.6667, 0.2372], ["C", 0.3333, 0.0, 0.2372], ["C", 0.1667, 0.1667, 0.2372], ["C", 0.3333, 0.5, 0.2372], ["C", 0.5, 0.8333, 0.2372], ["C", 0.5, 0.3333, 0.2372], ["C", 0.6667, 0.6667, 0.2372], ["C", 0.8333, 0.0, 0.2372], ["C", 0.6667, 0.1667, 0.2372], ["C", 0.8333, 0.5, 0.2372], ["C", 0.0, 0.8333, 0.2372], ["C", 0.0, 0.3333, 0.2372], ["H", 0.1667, 0.6667, 0.261], ["H", 0.3333, 0.0, 0.261], ["H", 0.1667, 0.1667, 0.261], ["H", 0.3333, 0.5, 0.261], ["H", 0.5, 0.8333, 0.261], ["H", 0.5, 0.3333, 0.261], ["H", 0.6667, 0.6667, 0.261], ["H", 0.8333, 0.0, 0.261], ["H", 0.6667, 0.1667, 0.261], ["H", 0.8333, 0.5, 0.261], ["H", 0.0, 0.8333, 0.261], ["H", 0.0, 0.3333, 0.261], ["O", 0.314, 0.6195, 0.7722], ["Al", 0.7252, 0.0306, 0.6638], ["O", 0.9747, 0.7113, 0.8884], ["La", 0.6784, 0.5048, 0.8592], ["O", 0.3398, 0.1578, 0.6445], ["O", 0.3693, 0.151, 0.7964], ["O", 0.4903, 0.4311, 0.8238], ["Al", 0.8093, 0.4957, 0.6688], ["O", 0.0238, 0.9293, 0.6997], ["La", 0.5207, 0.8753, 0.9247], ["O", 0.7342, 0.8023, 0.7158], ["O", 0.8651, 0.4273, 0.7668], ["O", 0.5123, 0.6734, 0.9084], ["O", 0.6058, 0.457, 0.9059], ["La", 0.8352, 0.2611, 0.7301], ["O", 0.7758, 0.9302, 0.9046], ["O", 0.829, 0.3497, 0.6864], ["O", 0.2256, 0.4487, 0.841], ["La", 0.9572, 0.8381, 0.8166], ["La", 0.2745, 0.4359, 0.7395], ["O", 0.5223, 0.5056, 0.9635], ["O", 0.2946, 0.8164, 0.9011], ["O", 0.1228, 0.7217, 0.7422], ["Al", 0.9767, 0.3374, 0.6655], ["O", 0.3549, 0.2696, 0.7093], ["O", 0.1723, 0.2441, 0.7752], ["Al", 0.8099, 0.3072, 0.9494], ["O", 0.1267, 0.3318, 0.643], ["O", 0.5221, 0.4692, 0.7525], ["La", 0.1026, 0.6666, 0.9308], ["O", 0.8329, 0.6654, 0.6444], ["O", 0.7537, 0.2587, 0.913], ["O", 0.6311, 0.86, 0.7864], ["O", 0.1473, 0.3113, 0.9629], ["O", 0.6764, 0.3572, 0.6431], ["O", 0.7182, 0.737, 0.8473], ["La", 0.1688, 0.664, 0.8577], ["La", 0.2523, 0.246, 0.8259], ["Al", 0.8849, 0.9725, 0.71], ["O", 0.5749, 0.2426, 0.7354], ["O", 0.5004, 0.0138, 0.9624], ["La", 0.781, 0.2356, 0.8606], ["O", 0.3211, 0.6692, 0.9607], ["Al", 0.7884, 0.9071, 0.8665], ["O", 0.0982, 0.6709, 0.8037], ["O", 0.9589, 0.6581, 0.6884], ["O", 0.8335, 0.1668, 0.9638], ["Al", 0.2202, 0.7175, 0.7737], ["La", 0.4793, 0.6538, 0.8156], ["O", 0.9085, 0.0843, 0.7411], ["La", 0.5641, 0.6513, 0.6758], ["La", 0.8874, 0.688, 0.736], ["O", 0.6636, 0.8298, 0.9631], ["Al", 0.1498, 0.373, 0.8755], ["O", 0.9751, 0.9624, 0.8625], ["O", 0.6683, 0.3256, 0.9644], ["O", 0.3483, 0.9387, 0.7056], ["O", 0.6783, 0.1459, 0.8039], ["La", 0.3396, 0.4766, 0.9314], ["O", 0.6845, 0.8628, 0.6448], ["O", 0.0032, 0.9697, 0.6431], ["Al", 0.9198, 0.532, 0.799], ["O", 0.384, 0.7778, 0.8358], ["La", 0.6018, 0.3423, 0.7858], ["O", 0.5442, 0.2096, 0.8654], ["La", 0.2113, 0.6956, 0.6854], ["O", 0.9164, 0.0516, 0.805], ["O", 0.9757, 0.2241, 0.8751], ["O", 0.865, 0.6679, 0.9646], ["O", 0.5447, 0.0124, 0.6435], ["O", 0.0303, 0.9295, 0.7673], ["Al", 0.7348, 0.0157, 0.8076], ["O", 0.8593, 0.458, 0.8347], ["O", 0.6481, 0.033, 0.6993], ["O", 0.902, 0.0959, 0.6827], ["O", 0.1833, 0.9129, 0.8478], ["O", 0.1742, 0.8545, 0.9656], ["La", 0.4299, 0.007, 0.8273], ["O", 0.3651, 0.8995, 0.7742], ["La", 0.1692, 0.1814, 0.6727], ["La", 0.5321, 0.8602, 0.7395], ["O", 0.324, 0.1595, 0.9633], ["O", 0.0908, 0.3886, 0.6999], ["O", 0.1482, 0.8238, 0.6454], ["O", 0.1477, 0.0028, 0.9132], ["O", 0.7034, 0.9878, 0.8467], ["La", 0.5142, 0.1498, 0.679], ["O", 0.0107, 0.9958, 0.9646], ["O", 0.1382, 0.5001, 0.8986], ["O", 0.9689, 0.4628, 0.9636], ["O", 0.3458, 0.6735, 0.6455], ["O", 0.9916, 0.4942, 0.6444], ["La", 0.2734, 0.017, 0.7457], ["O", 0.814, 0.6179, 0.793], ["O", 0.6696, 0.4895, 0.6964], ["O", 0.2436, 0.3001, 0.8936], ["Al", 0.0828, 0.9011, 0.8807], ["La", 0.5069, 0.2285, 0.9193], ["Al", 0.9938, 0.8164, 0.6645], ["O", 0.4005, 0.6573, 0.7103], ["Al", 0.5364, 0.3774, 0.7221], ["O", 0.8337, 0.1895, 0.6412], ["La", 0.986, 0.1348, 0.9229], ["Al", 0.1688, 0.0021, 0.9507], ["O", 0.4735, 0.4747, 0.6433], ["La", 0.7252, 0.6945, 0.9302], ["Al", 0.0073, 0.0834, 0.7713]]}, "definitions": "The barrier for holes is the channel's valence edge less the insulator's, and that for electrons is the insulator's conduction edge less the channel's. By our own rule, the glass's valence edge passes over one filled level for every 20 anions, which in oxides usually puts it 0.2 to 0.7 eV under the highest, and with nitrogen can put it further. Its conduction edge passes over up to as many empty levels that are spread over fewer than ten atoms.", "run_times": ["r²SCAN and HSE06 on the channel's crystal (8 atoms): 8 s on 16 vCPUs (Intel Xeon).", "melt, quench and vibrations of the glass with PET-MAD, 6 runs (100 atoms): 806 to 864 s each on 4 vCPUs (Intel Xeon).", "r²SCAN relaxation of the glass in the DFT code, 6 runs (100 atoms): 93 to 363 s each on 16 vCPUs (AMD EPYC, Intel Xeon).", "levels of the glass in the DFT code, once with HSE06 and twice with dielectric-dependent PBE0, 6 runs (100 atoms): 216 to 385 s each on 16 vCPUs (AMD EPYC).", "melt and quench of the insulator on the channel with PET-MAD, 10 runs (275 atoms): 606 to 1,588 s each on 16 vCPUs (AMD EPYC, Intel Xeon).", "r²SCAN relaxation of the stack in the DFT code, 10 runs (371 atoms): 227 to 747 s each on 16 vCPUs (AMD EPYC, Intel Xeon)."]}